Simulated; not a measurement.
{"formula": "ZrNiSn", "space_group": "F-43m", "property": "the elastic constants, and the bulk, shear and Young's moduli", "method": {"name": "small strains, starting from the crystal as relaxed in vdW-DF2", "program": "VASP 6.6.1", "run_in": "vdW-DF2", "as_run": ["VASP strained the relaxed crystal, in vdW-DF2."], "in_general": "The cell is strained slightly along each independent direction, its atoms are relaxed, and the elastic constants are read from the stresses, in the ground state's own method and magnetic order. The moduli are Hill's means for a dense polycrystal at 0 K. They say how a perfect crystal gives at first, and nothing of when it yields or breaks. Our DFT code, VASP or ABINIT gives the forces and stresses, and our own scripts fit the constants to them. Outside our DFT code they also relax the atoms, and they correct VASP's stress for its cutoff."}, "notes": ["VASP strained the relaxed crystal, in vdW-DF2."], "structure": {"cell": {"a": 6.292}, "sites": [["Zr", "4a", 0, 0, 0], ["Ni", "4c", 0.25, 0.25, 0.25], ["Sn", "4b", 0.5, 0.5, 0.5]], "relaxed_in": "vdW-DF2", "starting_structure": "a calculated one from the Materials Project"}, "values": {"bulk_modulus_in_GPa": 102, "shear_modulus_in_GPa": 60, "Young's_modulus_in_GPa": 150}, "notes_on_the_results": {"notes": ["Elastic constants in GPa (atoms relaxed under strains of about 1%): C₁₁ = 188, C₁₂ = 59.6, C₄₄ = 56.7.", "A polycrystal, by Hill's mean: bulk modulus 102 GPa, shear modulus 59.6 GPa, Young's modulus 150 GPa, Poisson's ratio 0.26."]}, "run_times": {"this_calculation": ["The learned potential PET-OMat, finite-difference Hessian to precondition DFT's relaxation, 2 runs (3 atoms): 8 to 10 s each on 4 vCPUs (Intel Xeon).", "VASP, vdW-DF2 relaxation in a fixed cell for the elastic constants, 2 runs (3 atoms, 17×17×17 k-mesh): 5.6 min (2 steps) and 8.8 min (3 steps) on 16 vCPUs.", "Together these used 3.9 vCPU-hours."]}}